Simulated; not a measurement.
{"formula": "La2Mg3Co2", "space_group": "C2/m", "property": "electric field gradients and quadrupole couplings", "method": {"name": "r²SCAN", "program": "dft", "known_error": "In our tests on 74 crystals, none a known magnet or with a U, 83 quadrupole couplings lay typically 10% from the measured ones, but small ones can be far off, and in four salts with nearly degenerate d orbitals Fe's Mössbauer splittings were mostly 1.6 to 3 times too large."}, "notes": ["The gradients are for atoms at rest. Vzz is the tensor's principal value of largest size. A coupling is the size of eQVzz/h, for the isotope's tabulated quadrupole moment Q (Stone, IAEA, INDC(NDS)-0833, 2021). A site's number counts its element's sites in the structure's order.", "The gradients are those of the magnetic state, whose order, uneven filling of the orbitals or slight distortion can give a site a gradient or an asymmetry that the structure's symmetry forbids. Where it makes a site's atoms differ, the largest is given. An NQR line leaves out the hyperfine field of that order, which would split it.", "The remaining notes are on the crystal's structure and ground state.", "r²SCAN puts the magnetic metals Cr, Fe and Co too low in energy beside many of their compounds, so one that has been made can seem unstable, most of all where that element is among its competing phases.", "r²SCAN can give a metal moments that are too large, or that the real one lacks, and can choose the wrong order."], "caution": "Some of these results are doubtful; see the notes after them.", "values": {"sites": {"La": {"Vzz_1e21_V_per_m2": 2.96, "asymmetry": 0.94, "isotope": "139La", "quadrupole_coupling_size_MHz": 14.8, "highest_NQR_line_MHz": 2.86}, "Mg1": {"Vzz_1e21_V_per_m2": -1.16, "asymmetry": 0.41, "isotope": "25Mg", "quadrupole_coupling_size_MHz": 5.61, "highest_NQR_line_MHz": 1.63}, "Mg2": {"Vzz_1e21_V_per_m2": 0.53, "asymmetry": 0.19, "isotope": "25Mg", "quadrupole_coupling_size_MHz": 2.56, "highest_NQR_line_MHz": 0.761}, "Co": {"Vzz_1e21_V_per_m2": -2.62, "asymmetry": 0.59, "Vzz_axis": "at 87° to its shortest bond (to Co)", "isotope": "59Co", "quadrupole_coupling_size_MHz": 26.7, "highest_NQR_line_MHz": 5.51}}}, "structure": {"cell": {"a": 10.419, "b": 4.33, "c": 7.346, "beta": 97.01}, "sites": [["La", "4i", 0.3689, 0, 0.6396], ["Mg", "2a", 0, 0, 0], ["Mg", "4i", 0.3278, 0, 0.1381], ["Co", "4i", 0.0661, 0, 0.6307]], "relaxed_in": "r²SCAN", "starting_structure": "a calculated one from the Alexandria database"}, "ground_state": {"method": "r²SCAN", "program": "dft", "energy_above_hull_meV_per_atom": 109, "magnetic_order": "antiferromagnetic"}, "notes_on_the_results": {"notes": ["By Löwdin's projections, Co's d orbitals hold 7.88 electrons, and dxy + dx²−y² − (dxz + dyz)/2 − dz² is −0.13, with z along the axis of Vzz. These counts move charge from anions to cations, so they compare only between sites with like neighbours, and to about 0.03 electron. A positive imbalance makes Vzz more positive, but uneven p orbitals, which aren't counted, often outweigh it.", "At La, Mg1 and Mg2, a coarser mesh of k-points may change the gradient by up to a quarter, or by 0.04 × 10²¹ V/m² where it is small.", "Where the asymmetry is near 1, Vzz's sign and axis say little."]}, "run_times": {"this_property": ["r²SCAN single point with electric field gradients, 2 runs (14 atoms, spin-polarised): 2.6 min (320 k-points) and 4.5 min (616 k-points) on 16 vCPUs (AMD EPYC).", "r²SCAN single point (14 atoms, 320 k-points, spin-polarised): 3.2 min on 16 vCPUs (AMD EPYC).", "Together these used 2.8 vCPU-hours."]}}